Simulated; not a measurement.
{"formula": "V", "space_group": "Im-3m", "property": "surface energy and work function", "of": {"face": "(2 1 1)", "termination": "V, with V at 1.22 Å beneath it as cut"}, "method": {"name": "r²SCAN on a slab", "program": "dft", "known_error": "In our r²SCAN tests, work functions were 0.2 eV too low on average and up to 0.7 (37 faces of 16 crystals), and five elements' mean surface energies within 21% of measurement; compounds' are untested."}, "notes": ["The surface stress is rough: in our test on one face of a metal, it went from 0.8 to 1.9 N/m with the mesh and the thickness.", "The cut breaks 73.4 V–V (2.58 to 2.98 Å) bonds per nm², for the two new faces together.", "The slab is bare and stoichiometric. A learned potential (PET-OMat) chose its cut and starting positions, from which r²SCAN relaxed it. A reconstruction may have been missed, and no other thickness was tried."], "values": {"surface_energy_J_per_m2": 2.97, "work_function_eV": 3.93, "tensile_surface_stress_averaged_over_directions_N_per_m": 1.3, "outer_atoms_move_out_from_slab_middle_A": {"V": -0.2}}, "measured": ["The measured work function is 4.3 ± 0.1 eV, at room temperature, by photoelectric yield, on a polycrystalline film (Eastman, Physical Review B, 1970).", "A measured value depends on the face, and on how clean and flat the surface was.", "Measured on V (bcc, Im-3m): mean surface energy 2.5 J/m².", "Measured on V (Im-3m): work function 4.3 eV (bulk).", "Measured on V (Im-3m): work function 4.12 eV (thermionic).", "Measured on V (bcc, Im-3m): work function 4.3 eV (photoelectric emission)."], "structure": {"cell": {"a": 2.982}, "sites": [["V", "2a", 0, 0, 0]], "relaxed_in": "r²SCAN", "starting_structure": "a measured one from the Crystallography Open Database", "slab": {"atoms": 13, "thickness_A": 15.8, "surface_cell": {"a": 2.58, "b": 4.22, "gamma": 90.0}}}, "ground_state": {"method": "r²SCAN", "program": "dft", "energy_above_hull_meV_per_atom": 0, "magnetic_order": "none"}, "notes_on_the_results": {"notes": ["Another cut of this face gives 2.89 J/m²."]}, "run_times": {"this_property": ["The learned potential PET-OMat, screening and relaxations of candidate slabs, 3 runs (at most 112 atoms): from 19 s (1 face) to 28 s (7 faces) on 16 vCPUs, summing to 68 s.", "r²SCAN relaxation in a fixed cell (7 atoms, 196 k-points, cell with vacuum, 4 steps): 27 s on 4 vCPUs (AMD EPYC).", "r²SCAN relaxation in a fixed cell, 3 runs (cell with vacuum): from 20 s (10 atoms, 169 k-points, 4 steps) to 6.9 min (26 atoms, 70 k-points, 7 steps) on 16 vCPUs, summing to 8.0 min.", "r²SCAN single point, 5 runs: from 20 s (1 atom, 13,671 k-points) to 29 s (10 atoms, 361 k-points, cell with vacuum) on 4 vCPUs, summing to 2.0 min.", "r²SCAN single point, 3 runs: from 22 s (2 atoms, 7,938 k-points) to 1.9 min (26 atoms, 147 k-points, cell with vacuum) on 16 vCPUs, summing to 2.7 min.", "Together these used 3.3 vCPU-hours.", "These runs were for 4 cuts of its faces together."]}}